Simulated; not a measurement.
{"formula": "Rb4CuZn3F12", "space_group": "I4/mmm", "property": "orbital make-up of the electronic states", "method": {"name": "r²SCAN+U (U = 3 eV on Cu), with Löwdin's projections of the states", "program": "our DFT code", "known_error": "In our tests on eleven compounds of Cr to Ni, VASP's U, which acts on other orbitals than our DFT code's, gave the d states 1 to 9 points more of the valence edge, in one made the lowest empty state another band's, and moved the d states' centre up by up to 0.4 eV and the anion's p down by up to 0.6 in the five where those were compared, while another choice of orbitals often changes a share by 10 to 60% of itself."}, "notes": ["Our DFT code projects the states on free atoms' orbitals, made orthogonal by Löwdin's method, and our own script averages over energy, so counts and shares are approximate.", "A shell's centre is the mean energy of the middle 80% of its filled states, over all its element's atoms, and its marks are the means around their 10% and 90% points. Its count includes its share of the bonds, so a formally empty shell has one too.", "What a shell has below the lowest energy that is counted, as in the 2s bands of N, O and F, is left out, so its count can be short.", "In our tests against measurement (in arXiv:1505.05245 and arXiv:2007.11150), r²SCAN put the d states of Zn and Cd 1.6 to 3.2 eV too high.", "Energies are from the valence-band top, and states are counted down to −12 eV, or −17 for Rb 4p and Zn 3d. A shell may have gaps between its marks, so its centre is a mean and needn't be a level. Weight in a distant band can pull a mark far out, and the centre too.", "The U lowers the filled states of the shell that it acts on and raises the empty ones, so these figures depend on its size.", "The shares of the highest filled and the lowest empty state are means over any states that are degenerate with them. Those within 0.3 eV can differ, since a flatter band nearby can outweigh that state.", "The rest of the states lies in shells that aren't named, such as most elements' outer s, or in no orbital, as between the atoms. Most metals' empty p shells aren't projected on, so their neighbours' counts and shares take in part of that weight.", "These states are calculated without spin–orbit coupling, which would split Rb 4p.", "The remaining notes are on the crystal's structure and ground state.", "In our tests on five chlorides and bromides, the gap in r²SCAN with a U was up to 1.5 eV too narrow. We have tested no fluoride, whose gap may be several eV too narrow.", "r²SCAN+U can choose the wrong magnetic order, or give one to a crystal that really has none.", "With a U, an order of the d orbitals can distort a crystal far more than it really does."], "caution": "The crystal's structure or ground state is in some doubt; see the notes after the results.", "values": {"filled_shells": {"Rb 4p": {"electrons_per_atom": 6.0, "centre_eV": -8.08, "lower_mark_eV": -8.3, "upper_mark_eV": -7.3}, "Cu 3d": {"electrons_per_atom": 9.1, "centre_eV": -3.42, "lower_mark_eV": -5.4, "upper_mark_eV": -1.4}, "Zn 3d": {"electrons_per_atom": 10.0, "centre_eV": -3.87, "lower_mark_eV": -5.3, "upper_mark_eV": -1.9}, "F 2p": {"electrons_per_atom": 5.8, "centre_eV": -2.91, "lower_mark_eV": -5.2, "upper_mark_eV": -1.8}}, "shares_within_0.3_eV_of_the_valence_band_top_percent": {"F 2p": 52, "Cu 3d": 29, "Zn 3d": 17, "the rest": 1}, "shares_within_0.3_eV_of_the_conduction_band_bottom_percent": {"Cu 3d": 79, "F 2p": 16, "Zn 3d": 1, "the rest": 5}, "shares_of_the_highest_filled_state_percent": {"F 2p": 54, "Cu 3d": 27, "Zn 3d": 18, "the rest": 1}, "shares_of_the_lowest_empty_state_percent": {"Cu 3d": 79, "F 2p": 15, "Zn 3d": 1, "the rest": 6}, "other_spins_edge_below_the_valence_band_top_eV": 0.27, "other_spins_edge_above_the_conduction_band_bottom_eV": 2.06, "top_and_bottom_have_opposite_spins": false}, "structure": {"cell": {"a": 8.259, "c": 8.132}, "sites": [["Rb", "8f", 0.25, 0.25, 0.25], ["Cu", "2a", 0, 0, 0], ["Zn", "2b", 0, 0, 0.5], ["Zn", "4c", 0, 0.5, 0], ["F", "4d", 0, 0.5, 0.25], ["F", "4e", 0, 0, 0.2358], ["F", "8i", 0.2564, 0, 0], ["F", "8j", 0.2555, 0.5, 0]], "relaxed_in": "r²SCAN+U (U = 3 eV on Cu)", "starting_structure": "a calculated one from the Alexandria database"}, "ground_state": {"method": "r²SCAN+U", "program": "our DFT code", "energy_above_hull_meV_per_atom": 8, "magnetic_order": "ferromagnetic", "kind_of_order_is_decided_in_this_method": false}, "notes_on_the_results": {"notes": ["The highest energy at which Rb 4p holds most of the states is −7.74 eV, and the next band begins 0.95 eV above that.", "The remaining notes are on the crystal's structure and ground state.", "The crystal's relaxation began in space group Im-3m with 20 atoms in the primitive cell, and didn't keep that symmetry.", "The magnetic order is undecided, since the lowest states are too close to rank with confidence. The spins lie 7.1 Å or more apart and hardly couple, so they would be paramagnetic at all but the lowest temperatures.", "The gap depends on the order: in r²SCAN+U and on the same k-points, another state, with opposed spins and no net moment, has a gap that is 0.11 eV wider.", "The electrons with a U may settle in several states, and this is the lowest that a search found in this cell."]}, "run_times": {"this_property": ["Our DFT code, r²SCAN+U single point with density of states (20 atoms, 5×5×5 k-mesh, 10×10×10 k-mesh for the density of states, spin-polarised): 99 s on 16 vCPUs (Intel Xeon)."]}}